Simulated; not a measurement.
{"formula": "Na3Cr2H9", "space_group": "P-3m1", "property": "magnetocrystalline anisotropy and orbital moments", "method": {"name": "r²SCAN with spin–orbit coupling, in the projected form, by second variation", "program": "dft", "known_error": "On insulators with first-row d³ or high-spin d⁵ ions in our tests, it missed the measured anisotropy by up to 0.35 meV per magnetic atom. On eight of those in the DFT code, second variation missed by up to 0.13 meV, which was half of that crystal's measured value, and gave the wrong sign for one with a tiny anisotropy. r²SCAN has no unique form for spins that can tilt. On 60 random magnets with small cells, in the DFT code but with older PAW data and coarser k-meshes, the spin–orbit part in its multicollinear form, which we trust less, differed from the projected form's by a median of 21%, and had the other sign for 6. In the projected form, second variation came within 10% of self-consistent runs for 56 of the 58 of those that had both."}, "notes": ["The anisotropy is for 0 K, and includes the dipolar energy. We haven't tested the orbital moments against measurements.", "The remaining notes are on the crystal's structure and ground state.", "r²SCAN can choose the wrong magnetic order, or give one to a crystal that really has none."], "caution": "Some of these results are doubtful; see the notes after them.", "values": {"anisotropy_constant_MJ_per_m3": -0.018, "anisotropy_energy_meV_per_magnetic_atom": -0.0082, "easy_plane_at_right_angles_to": "c", "direction_is_clear_of_the_known_error": false, "orbital_moments_μB": {"spins along c": {"Cr": -0.012}, "spins along a": {"Cr": -0.012}}}, "structure": {"cell": {"a": 5.138, "c": 6.403}, "sites": [["Na", "1a", 0, 0, 0], ["Na", "2d", "1/3", "2/3", 0.3679], ["Cr", "2d", "1/3", "2/3", 0.8522], ["H", "3e", 0.5, 0, 0], ["H", "6i", 0.1843, 0.8157, 0.6952]], "relaxed_in": "r²SCAN", "starting_structure": "a calculated one from the Alexandria database"}, "ground_state": {"method": "r²SCAN", "program": "dft", "energy_above_hull_meV_per_atom": 3, "magnetic_order": "antiferromagnetic"}, "notes_on_the_results": {"notes": ["In the calculated order, spins are opposed in all of the Cr–Cr pairs at 3.52 Å. The real crystal's pattern can be another.", "Spin–orbit coupling is added to the collinear state by second variation. In r²SCAN the spin moments within atomic spheres are Cr ±2.01 μB. Without spin–orbit coupling, and on a rough k-mesh, the gap is about 3.5 eV.", "The spins come out lying in the plane at right angles to c. Along c they cost 0.0082 meV per magnetic atom more, so K = −0.0179 MJ/m³, to within about 0.0015 from the k-points and their smearing. K is less than semilocal functionals usually miss by in an insulator, so which direction is easier isn't settled.", "In meV per magnetic atom, the energy along a less that along c is made of +0.0001 from spin–orbit coupling in second variation and −0.0083 from the dipolar fields between the atoms (without a sample's shape). Half the change in each element's spin–orbit energy is Na +0.0000, Cr +0.0002, H +0.0000. That splits what two elements cause together equally between them, and would add up to the first part if second order were exact.", "Orbital moments are means over a site's atoms, projected on orthogonalised (Löwdin) atomic orbitals, in second variation, and positive where parallel to the atom's spin.", "The dipolar part is summed over the spin density of the run without spin–orbit coupling. It leaves out each atom's field on itself, taking an atom to be all the points that lie nearest to it. With touching spheres as the atoms, it would be −0.0077 meV per magnetic atom, in place of −0.0083.", "In its projected form, r²SCAN sees the spin density only along the direction that is being tested, so a tilt of the spins away from that direction has no exchange field.", "The finest k-mesh has 800 points, with a smearing of 0.05 eV. The directions are compared by their free energies at that smearing. The PAW data and the cutoff, of 561 eV, are the defaults of the DFT code.", "The remaining notes are on the crystal's structure and ground state.", "Without a U, the gap in r²SCAN of a compound with moments on an open d shell can be several times too narrow."]}, "run_times": {"this_property": ["r²SCAN single point (14 atoms, 100 k-points, spin-polarised): 14 s on 4 vCPUs (Intel Xeon).", "NumPy and SciPy, dipolar sum over the spin density: 9 s on 4 vCPUs (Intel Xeon).", "r²SCAN single point with force-theorem magnetic anisotropy, continued from the converged state (14 atoms, 100 k-points, 800-point k-mesh for the non-self-consistent bands, spin-polarised): 67 s on 4 vCPUs (Intel Xeon).", "Together these used 6.0 vCPU-minutes."]}}